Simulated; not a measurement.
{"formula": "C6H16Cu2N2O12", "space_group": "P-1", "property": "band gap", "method": {"name": "HSE06, without phonons or spin–orbit coupling", "program": "dft", "known_error": "In our tests on nine magnetic oxides of copper, HSE06's gap was always wider than the measured one, by 1.4 eV on average."}, "notes": ["Excitations within a partly filled d shell can absorb light far below this gap.", "Coordinates of k are in the reciprocal axes of the conventional cell.", "The remaining notes are on the crystal's structure and ground state.", "r²SCAN binds monovalent Cu in oxides too weakly against divalent Cu and the metal, by about 0.1 eV for each Cu atom in our test against measurement. So it makes Cu₂O unstable against CuO and Cu, though the real one is stable.", "r²SCAN+rVV10 can choose the wrong magnetic order, or give one to a crystal that really has none."], "structure": {"cell": {"a": 6.68, "b": 7.195, "c": 7.797, "alpha": 74.03, "beta": 89.75, "gamma": 67.2}, "sites": [["N", "2i", 0.0608, 0.3856, 0.328], ["H", "2i", 0.1057, 0.7483, 0.7975], ["H", "2i", 0.1398, 0.0688, 0.3381], ["H", "2i", 0.2968, 0.8707, 0.0783], ["H", "2i", 0.322, 0.1081, 0.7881], ["H", "2i", 0.3364, 0.7052, 0.5383], ["H", "2i", 0.4336, 0.1564, 0.6096], ["H", "2i", 0.412, 0.845, 0.6301], ["H", "2i", 0.5111, 0.674, 0.0662], ["Cu", "2i", 0.2353, 0.5363, 0.2348], ["C", "2i", 0.0224, 0.5835, 0.5272], ["C", "2i", 0.0596, 0.2297, 0.2465], ["C", "2i", 0.1834, 0.2476, 0.083], ["O", "2i", 0.1333, 0.6734, 0.4306], ["O", "2i", 0.1945, 0.1334, 0.9859], ["O", "2i", 0.268, 0.3845, 0.0506], ["O", "2i", 0.3814, 0.7173, 0.1308], ["O", "2i", 0.3905, 0.0525, 0.6919], ["O", "2i", 0.4633, 0.72, 0.5853]], "relaxed_in": "r²SCAN+rVV10", "starting_structure": "a measured one from the Crystallography Open Database"}, "values": {"band_gap_eV": 4.4, "gap_type": "indirect", "valence_top_at": "zone-boundary point k = (0.5, 0, 0)", "conduction_bottom_at": "zone-boundary point k = (0.5, 0.5, 0)", "least_direct_gap_eV": 4.43, "least_direct_gap_at": "zone-boundary point k = (0.5, 0, 0)", "sizes_of_the_largest_moments_within_atomic_spheres_μB": {"Cu": 0.75}}, "ground_state": {"method": "r²SCAN+rVV10", "program": "dft", "energy_above_hull_meV_per_atom": 108, "band_gap_eV": 1.98, "magnetic_order": "antiferromagnetic"}, "notes_on_the_results": {"notes": ["The remaining notes are on the crystal's structure and ground state.", "Its volume ends 6% smaller than in the measured structure from which it began. The calculation leaves out thermal and zero-point expansion."]}, "run_times": {"this_property": ["HSE06 single point with band energies (38 atoms, 3×3×3 k-mesh, bands at 10 k-points, spin-polarised): 95 s on 16 vCPUs (AMD EPYC)."]}}